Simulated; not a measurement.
{"formula": "InP3O9", "space_group": "Cc", "property": "orbital make-up of the electronic states", "method": {"name": "r²SCAN, with Löwdin's projections of the states", "program": "our DFT code", "known_error": "In our tests on 61 crystals, our DFT code and VASP agreed within 0.05 eV on a centre and 1 point on a share nine times in ten, but another choice of orbitals often changes a share by 10 to 60% of itself, and typically moves a centre by 0.1 eV, or by 0.3 for an early metal's d and 0.7 for a metal's p."}, "notes": ["Our DFT code projects the states on free atoms' orbitals, made orthogonal by Löwdin's method, and our own script averages over energy, so counts and shares are approximate.", "A shell's centre is the mean energy of the middle 80% of its filled states, over all its element's atoms, and its marks are the means around their 10% and 90% points. Its count includes its share of the bonds, so a formally empty shell has one too.", "What a shell has below the lowest energy that is counted, as in the 2s bands of N, O and F, is left out, so its count can be short.", "Energies are from the valence-band top, and states are counted down to −12 eV, or −17 for In 5s. A shell may have gaps between its marks, so its centre is a mean and needn't be a level. Weight in a distant band can pull a mark far out, and the centre too.", "The shares of the highest filled and the lowest empty state are means over any states that are degenerate with them. Those within 0.3 eV can differ, since a flatter band nearby can outweigh that state.", "These states are calculated without spin–orbit coupling, which would split In 5p.", "The remaining notes are on the crystal's structure and ground state.", "The gap in r²SCAN is typically 20 to 30% too narrow, by our tests."], "caution": "Some of these results are doubtful; see the notes after them.", "structure": {"cell": {"a": 13.615, "b": 6.611, "c": 9.704, "beta": 127.56}, "sites": [["In", "4a", 0, 0.2353, 0], ["P", "4a", 0.1448, 0.1044, 0.8289], ["P", "4a", 0.2438, 0.4291, 0.7293], ["P", "4a", 0.355, 0.0834, 0.671], ["O", "4a", 0.0368, 0.1196, 0.8311], ["O", "4a", 0.136, 0.048, 0.2088], ["O", "4a", 0.1606, 0.4168, 0.0973], ["O", "4a", 0.1684, 0.3209, 0.7847], ["O", "4a", 0.26, 0.26, 0.6267], ["O", "4a", 0.2701, 0.0731, 0.0189], ["O", "4a", 0.366, 0.4943, 0.8903], ["O", "4a", 0.397, 0.0142, 0.3372], ["O", "4a", 0.4524, 0.1619, 0.6599]], "relaxed_in": "r²SCAN", "starting_structure": "a calculated one from the Materials Project"}, "values": {"filled_shells": {"In 5s": {"electrons_per_atom": 0.5, "centre_eV": -6.49, "lower_mark_eV": -7.8, "upper_mark_eV": -3.1}, "In 5p": {"electrons_per_atom": 0.7, "centre_eV": -4.66, "lower_mark_eV": -6.3, "upper_mark_eV": -1.8}, "P 3p": {"electrons_per_atom": 1.1, "centre_eV": -5.6, "lower_mark_eV": -10.0, "upper_mark_eV": -1.8}, "O 2p": {"electrons_per_atom": 5.0, "centre_eV": -2.69, "lower_mark_eV": -7.2, "upper_mark_eV": -0.4}}, "shares_within_0.3_eV_of_the_valence_band_top_percent": {"O 2p": 97, "P 3p": 1, "the rest": 2}, "shares_within_0.3_eV_of_the_conduction_band_bottom_percent": {"In 5s": 45, "O 2p": 9, "In 5p": 2, "P 3p": 2, "the rest": 42}, "shares_of_the_highest_filled_state_percent": {"O 2p": 97, "P 3p": 1, "the rest": 2}, "shares_of_the_lowest_empty_state_percent": {"In 5s": 46, "O 2p": 8, "P 3p": 1, "the rest": 45}}, "ground_state": {"method": "r²SCAN", "program": "our DFT code", "energy_above_hull_meV_per_atom": 0, "magnetic_order": "none"}, "notes_on_the_results": {"notes": ["The rest of the states lies in shells that aren't named, such as most elements' outer s, or in no orbital, as between the atoms. At the conduction-band bottom it is so large that the named shells are a poor description."]}, "run_times": {"this_property": ["Our DFT code, r²SCAN single point with density of states (26 atoms, 5×5×5 k-mesh, 10×10×10 k-mesh for the density of states): 2.8 min on 16 vCPUs (AMD EPYC)."]}}